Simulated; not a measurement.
{"formula": "LaIrP", "space_group": "I4_1md", "property": "plasma frequency and Fermi velocity", "method": {"name": "r²SCAN", "program": "The DFT code and BoltzTraP2 26.3.1", "known_error": "In our tests on 28 metals, its plasma frequencies missed the measured ones by 13% in the median and were mostly too high, most of all in the magnets Fe and FeSn, at 1.7 and 2.6 times the measured."}, "notes": ["BoltzTraP2 interpolated the bands from 387 irreducible k-points. The sums over the Fermi surface are at 300 K, without spin–orbit coupling. The plasma frequency is Drude's, unscreened. All electrons are taken to have one mean free path λ, which isn't calculated. Correlations that make electrons heavier are left out.", "The remaining notes are on the crystal's structure and ground state.", "A real form can lie above another if it is made at high pressure or temperature. DFT can also misrank two forms, as r²SCAN puts rutile above anatase, and hcp Co above bcc."], "caution": "The crystal's structure or ground state is in some doubt; see the notes after the results.", "values": {"plasma_frequency_eV": 3.15, "rms_fermi_velocity_1e5_m_per_s": 3.88, "resistivity_times_mean_free_path_1e-16_ohm_m2": 20.0, "lowest_plasma_frequency_eV": 2.81, "highest_plasma_frequency_eV": 3.31, "resistivity_times_mean_free_path_along_best_axis_1e-16_ohm_m2": 17.9, "resistivity_times_mean_free_path_along_worst_axis_1e-16_ohm_m2": 26.0}, "structure": {"cell": {"a": 4.161, "c": 14.307}, "sites": [["La", "4a", 0, 0, 0], ["Ir", "4a", 0, 0, 0.4115], ["P", "4a", 0, 0, 0.5788]], "relaxed_in": "r²SCAN", "starting_structure": "a calculated one from the Materials Project"}, "ground_state": {"method": "r²SCAN", "program": "dft", "energy_above_hull_meV_per_atom": 36, "magnetic_order": "none"}, "notes_on_the_results": {"notes": ["The plasma frequency is 3.31 eV in the ab plane and 2.81 along c, with a root mean square of 3.15.", "The resistivity times λ is 17.9 × 10⁻¹⁶ Ω m² in the ab plane and 26.0 along c, with a harmonic mean of 20.0.", "The remaining notes are on the crystal's structure and ground state.", "The crystal lies 36 meV per atom above another structure of this formula, one from Alexandria in space group P2_13."]}, "run_times": {"this_property": ["r²SCAN single point with band energies, 2 runs (6 atoms, 400 k-points): 15 s (bands at 65 k-points) and 22 s (bands at 161 k-points) on 4 vCPUs (AMD EPYC).", "r²SCAN single point with band energies, 3 runs (6 atoms, 400 k-points): from 13 s (bands at 320 k-points) to 15 s (bands at 387 k-points) on 16 vCPUs (AMD EPYC), summing to 41 s.", "BoltzTraP2, band interpolation and Boltzmann transport, 3 runs (6 atoms, 5 bands): from 4 s (65 irreducible k-points) to 6 s (387 irreducible k-points) on 4 vCPUs (AMD EPYC), summing to 15 s.", "Together these used 14 vCPU-minutes."]}}